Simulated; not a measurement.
{"formula": "BaSr3Te4", "space_group": "Pm-3m", "property": "refractive index and optical absorption", "method": {"name": "r²SCAN with spin–orbit coupling, by independent particles, with the shift that would give HSE06's gap without the coupling, and without excitons, local fields or phonons", "program": "dft", "known_error": "In our tests it missed 15 measured gaps of compounds of Tl, Pb or Bi by 0.4 eV on average, mostly too low, and eight refractive indices were 4% too high."}, "notes": ["Each transition is smeared by 0.1 eV, which limits how well an onset is placed.", "The onsets share the error of HSE06's gap. In our tests on 150 semiconductors to which it gave 1 to 4 eV, HSE06 missed the measured gap by 0.3 eV on average, and was up to about 1 eV too narrow in ionic ones.", "The remaining notes are on the crystal's structure and ground state.", "The gap in r²SCAN+rVV10 is typically 20 to 30% too narrow, by our tests.", "With spin–orbit coupling a gap in r²SCAN+rVV10 is usually too narrow, so it needn't be nearer the real one than the gap without."], "caution": "Some of these results are doubtful; see the notes after them.", "values": {"refractive_index_at_long_wavelengths": 2.33, "electronic_permittivity": 5.44, "refractive_index_at_589_nm": 2.53, "abbe_number": null, "onset_of_direct_absorption_at_1_per_μm_eV": 2.68, "onset_above_band_gap_eV": 0.55, "onset_of_direct_absorption_at_10_per_μm_eV": 3.19, "direct_absorption_at_589_nm_per_μm": 0, "efficiency_of_an_ideal_solar_cell_0.5_μm_thick_by_direct_absorption_percent": 9.2}, "structure": {"cell": {"a": 6.766}, "sites": [["Ba", "1a", 0, 0, 0], ["Sr", "3c", 0, 0.5, 0.5], ["Te", "1b", 0.5, 0.5, 0.5], ["Te", "3d", 0.5, 0, 0]], "relaxed_in": "r²SCAN+rVV10", "starting_structure": "a calculated one from the Alexandria database"}, "ground_state": {"method": "r²SCAN+rVV10", "program": "dft", "energy_above_hull_meV_per_atom": 20, "magnetic_order": "none"}, "notes_on_the_results": {"notes": ["Every transition is moved up by 0.33 eV, which without the coupling would make the least direct gap 2.39 eV, as in HSE06. The coupling narrows r²SCAN's least direct gap by 0.27 eV, to 1.80 eV, which the shift makes 2.13 eV. It narrows r²SCAN's band gap by 0.27 eV, and the same change turns the 2.39 eV in HSE06 into 2.13 eV.", "Direct absorption that is under 1 per μm, but can still matter in a thick piece, begins at the least direct gap of 2.13 eV.", "Up to 9 eV, the mean ε₂, smoothed, has a peak of 8.3 at 5.6 eV.", "The index rises by 0.2035 from 656 to 486 nm, for an Abbe number of 7.5, which doesn't count, since the crystal absorbs at or near those wavelengths.", "Sunlight (AM1.5G) offers 12.0 mA/cm² above the band gap of 2.13 eV, of which a film 500 nm thick on a mirror, with no reflection at its front, absorbs 5.6. With only the radiative loss of a perfect absorber with that gap, a film's efficiency would be 9.2%.", "Without the coupling, by the same functional and shift, absorption would reach 1 per μm at 2.85 eV, which is 0.46 eV above its band gap of 2.39 eV; the index at 589 nm would be 2.51; a film's efficiency would be 7.5%."]}, "run_times": {"this_property": ["r²SCAN single point, 2 runs (8 atoms): 6 s (32 k-points) and 8 s (128 k-points) on 4 vCPUs (AMD EPYC).", "r²SCAN single point with band energies, 2 runs (8 atoms, 32 k-points): 6 s (bands at 2 k-points) and 9 s (bands at 19 k-points) on 4 vCPUs (AMD EPYC).", "HSE06 single point (8 atoms, 32 k-points): 9 s on 16 vCPUs (AMD EPYC).", "r²SCAN+SOC single point with band energies (8 atoms, 32 k-points, with a search for the band edges over many further k-points): 9 s on 16 vCPUs (AMD EPYC).", "r²SCAN+SOC single point with independent-particle optics (8 atoms, 54 k-points, 11,664-point k-mesh for the optics, 146 empty bands): 21 min on 32 vCPUs (AMD EPYC).", "r²SCAN single point with independent-particle optics (8 atoms, 54 k-points, 11,664-point k-mesh for the optics, 73 empty bands): 2.4 min on 16 vCPUs (AMD EPYC).", "r²SCAN single point with independent-particle optics (8 atoms, 54 k-points, 73 empty bands): 89 s on 4 vCPUs (AMD EPYC).", "Together these used 12 vCPU-hours."]}}